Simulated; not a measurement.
{"material": "amorphous Sc₁O₁.₀₉N₀.₂₇ on SiGe", "family": "amorphous insulators on silicon, germanium and other cubic channels", "design": {"channel": "SiGe", "host": "Sc", "guest": null, "share": 0.3, "nitrogen": 0.2}, "what": "one periodic stack of amorphous Sc₁O₁.₀₉N₀.₂₇ and SiGe(001), with two interfaces", "formula": "Sc54Ge44N18O70Si44", "method": "A stack is periodic, with two abrupt interfaces on SiGe(001), and has no native oxide, interlayer, hydrogen or fixed charge. The insulator has just enough extra anions to take the electrons of the faces' cut bonds. The channel is an unstrained, ordered cell of eight atoms, and not a random alloy. The insulator was melted and quenched between the faces by the learned potential PET-MAD, with every mass set to 25 u, under restraints that keep the channel whole, its back bonds free of anions, the anions apart and the film unpolarised. Then r²SCAN relaxed it for up to about eight steps at one k-point, with the channel's inner planes held, and lined up the two sides by the potentials at their atoms. The insulator's edges are medians over 6 cells of the glass alone, which PET-MAD quenched and r²SCAN relaxed. They are from PBE0 with 1/ε∞ of exact exchange, in one snapshot of PET-MAD's zero-point and 300 K vibrations. The channel's edges are HSE06's at r²SCAN's lattice, with the valence edge raised as spin–orbit coupling raises r²SCAN's. The code is our DFT code, but for the channel's lattice and spin–orbit shift and the glass's ε∞, which are VASP's.", "check_against_measurements": {"summary": "This method failed its check, against internal photoemission from one group on 12 channels and photoemission from seven groups on silicon. Between channels, a change in the insulator's conduction edge over the channel's valence edge was 0.68 eV off (root mean square), where 0.5 was allowed and predicting no change gives 0.70. A change of insulator was 0.69 eV off for electrons, against 0.64, and 0.87 for holes, against 0.92. Without silica, both were about twice as far off as predicting no change. Against internal photoemission, the conduction edges of insulators other than silica lay 0.5 eV too low on silicon, on average, and 0.5 eV too high on germanium. Barriers for holes were 0.7 eV too high on average, and Al₂O₃'s and HfO₂'s on silicon 0.9 to 2.3 eV too high. Nine of the alloy channels weren't compared, SiGe among them. The channel's gap, which the barrier for electrons subtracts, is unchecked, as are the density, the permittivity and the bonds.", "properties": {}}, "caveats": ["The potential feels no long-range field, and it sets where the ions near the interface end up, and so the interface's dipole. Melting eight pairs again in r²SCAN moved their mean barriers by up to 0.7 eV, and the standard errors leave that out.", "A stack has a gap if r²SCAN gives it over 0.3 eV at its one k-point. The others are averaged in, and the mean is unsound if they are the majority.", "By our own rule, a cell is partly crystallised if its cations' strongest Bragg peak is over half a perfect crystal's. Glassy ones have 0.15 to 0.4 of it, and some lie between.", "The hybrid's gaps of these glasses can miss those of real films by about 2 eV either way. Silica's is 9.9 eV against a measured 8.9 (Afanas'ev and Stesmans, 2000)."], "this_stack": {"electron_barrier_ev": 1.582, "hole_barrier_ev": 1.795, "r2scan_gap_at_one_k_point_ev": 0.745}, "mean_of_all_stacks": {"electron_barrier_ev": 1.619, "hole_barrier_ev": 1.759, "percent_with_a_gap": 70.0}, "partly_crystallised": false, "strongest_bragg_peak_of_the_cations": 0.266, "mean_atom_of_the_channel_faces": {"bonds_to_insulator_anions": 1.938, "bonds_to_insulator_cations": 0.0, "bonds_along_the_face": 0.0, "share_with_under_four_bonds": 0.062}, "largest_force_left_ev_angstrom": 0.071, "quench_ps": 13.8, "structure_from_learned_potential": {"lattice_angstrom": [[11.106, 0.0, 0.0], [0.0, 11.106, 0.0], [0.0, 0.0, 30.716]], "sites_fractional": [["Si", 0.0375, 0.0265, 0.4498], ["Ge", 0.2423, 0.2461, 0.439], ["Si", 0.9633, 0.4566, 0.4664], ["Ge", 0.2585, 0.7914, 0.4487], ["Si", 0.4749, 0.9551, 0.4648], ["Ge", 0.7416, 0.2821, 0.4539], ["Si", 0.5358, 0.5271, 0.4517], ["Ge", 0.7488, 0.7473, 0.4511], ["Si", 0.0993, 0.3791, 0.4077], ["Ge", 0.4007, 0.1171, 0.4102], ["Si", 0.1186, 0.8851, 0.4008], ["Ge", 0.3785, 0.631, 0.4117], ["Si", 0.6206, 0.3871, 0.4021], ["Ge", 0.8705, 0.1291, 0.4136], ["Si", 0.6091, 0.8706, 0.4091], ["Ge", 0.8924, 0.6186, 0.4126], ["Si", 0.9941, 0.2452, 0.3623], ["Ge", 0.2586, 0.0079, 0.3613], ["Si", 0.0011, 0.7464, 0.362], ["Ge", 0.2425, 0.5027, 0.3656], ["Si", 0.5048, 0.2508, 0.3613], ["Ge", 0.7432, 0.0005, 0.3658], ["Si", 0.5002, 0.7473, 0.3614], ["Ge", 0.7568, 0.5089, 0.3619], ["Si", 0.1223, 0.125, 0.3164], ["Ge", 0.3778, 0.375, 0.3164], ["Si", 0.1223, 0.625, 0.3164], ["Ge", 0.3778, 0.875, 0.3164], ["Si", 0.6223, 0.125, 0.3164], ["Ge", 0.8778, 0.375, 0.3164], ["Si", 0.6223, 0.625, 0.3164], ["Ge", 0.8778, 0.875, 0.3164], ["Si", 0.0027, 0.0, 0.2712], ["Ge", 0.2472, 0.25, 0.2712], ["Si", 0.0027, 0.5, 0.2712], ["Ge", 0.2472, 0.75, 0.2712], ["Si", 0.5027, 0.0, 0.2712], ["Ge", 0.7472, 0.25, 0.2712], ["Si", 0.5027, 0.5, 0.2712], ["Ge", 0.7472, 0.75, 0.2712], ["Si", 0.1223, 0.375, 0.226], ["Ge", 0.3778, 0.125, 0.226], ["Si", 0.1223, 0.875, 0.226], ["Ge", 0.3778, 0.625, 0.226], ["Si", 0.6223, 0.375, 0.226], ["Ge", 0.8778, 0.125, 0.226], ["Si", 0.6223, 0.875, 0.226], ["Ge", 0.8778, 0.625, 0.226], ["Si", 0.0027, 0.25, 0.1808], ["Ge", 0.2472, 0.0, 0.1808], ["Si", 0.0027, 0.75, 0.1808], ["Ge", 0.2472, 0.5, 0.1808], ["Si", 0.5027, 0.25, 0.1808], ["Ge", 0.7472, 0.0, 0.1808], ["Si", 0.5027, 0.75, 0.1808], ["Ge", 0.7472, 0.5, 0.1808], ["Si", 0.1223, 0.125, 0.1356], ["Ge", 0.3778, 0.375, 0.1356], ["Si", 0.1223, 0.625, 0.1356], ["Ge", 0.3778, 0.875, 0.1356], ["Si", 0.6223, 0.125, 0.1356], ["Ge", 0.8778, 0.375, 0.1356], ["Si", 0.6223, 0.625, 0.1356], ["Ge", 0.8778, 0.875, 0.1356], ["Si", 0.0062, 0.0002, 0.0862], ["Ge", 0.2499, 0.247, 0.0893], ["Si", 0.9999, 0.5039, 0.0943], ["Ge", 0.2478, 0.7547, 0.0874], ["Si", 0.5011, 0.0055, 0.0904], ["Ge", 0.749, 0.248, 0.0879], ["Si", 0.5053, 0.4989, 0.0887], ["Ge", 0.7442, 0.7543, 0.0895], ["Si", 0.1157, 0.3796, 0.051], ["Ge", 0.3904, 0.135, 0.042], ["Si", 0.136, 0.8896, 0.0373], ["Ge", 0.3849, 0.627, 0.0434], ["Si", 0.6308, 0.3812, 0.042], ["Ge", 0.886, 0.1317, 0.0389], ["Si", 0.6143, 0.8792, 0.0443], ["Ge", 0.8922, 0.6378, 0.0495], ["Si", 0.9952, 0.287, 0.9983], ["Ge", 0.3085, 0.9935, 0.9869], ["Si", 0.028, 0.7352, 0.0004], ["Ge", 0.2223, 0.5189, 0.0058], ["Si", 0.5248, 0.2536, 0.9931], ["Ge", 0.727, 0.015, 0.9965], ["Si", 0.4811, 0.7706, 0.9969], ["Ge", 0.7788, 0.507, 0.0032], ["O", 0.7339, 0.4401, 0.863], ["O", 0.1468, 0.2216, 0.5517], ["Sc", 0.5575, 0.0567, 0.9184], ["N", 0.7934, 0.8026, 0.5032], ["O", 0.5575, 0.9095, 0.6014], ["O", 0.5622, 0.9654, 0.506], ["Sc", 0.4793, 0.0698, 0.6001], ["Sc", 0.4851, 0.4091, 0.7691], ["Sc", 0.3662, 0.2198, 0.6971], ["O", 0.1225, 0.3772, 0.8033], ["N", 0.8019, 0.287, 0.6821], ["O", 0.1455, 0.1257, 0.4643], ["O", 0.0058, 0.7506, 0.5823], ["Sc", 0.9126, 0.9464, 0.703], ["Sc", 0.317, 0.0221, 0.8767], ["O", 0.9564, 0.7828, 0.9581], ["O", 0.3862, 0.7669, 0.8159], ["Sc", 0.2716, 0.2532, 0.9323], ["O", 0.359, 0.5976, 0.9008], ["Sc", 0.2573, 0.2533, 0.8256], ["N", 0.9556, 0.8926, 0.8739], ["N", 0.0775, 0.8718, 0.7924], ["Sc", 0.0639, 0.0206, 0.8409], ["O", 0.1493, 0.1276, 0.7915], ["N", 0.3708, 0.8479, 0.9712], ["Sc", 0.0848, 0.8773, 0.627], ["N", 0.7199, 0.0091, 0.6854], ["O", 0.9711, 0.7779, 0.6734], ["Sc", 0.089, 0.4198, 0.6521], ["O", 0.112, 0.9912, 0.5759], ["Sc", 0.7899, 0.412, 0.6256], ["O", 0.9339, 0.52, 0.6412], ["O", 0.8633, 0.6336, 0.8153], ["O", 0.2626, 0.8051, 0.7379], ["Sc", 0.1688, 0.9894, 0.7516], ["O", 0.3432, 0.0566, 0.7307], ["Sc", 0.7116, 0.731, 0.9252], ["N", 0.1726, 0.1443, 0.8787], ["Sc", 0.1917, 0.4406, 0.744], ["N", 0.3599, 0.0848, 0.9384], ["Sc", 0.8446, 0.6962, 0.6327], ["N", 0.5848, 0.9631, 0.7706], ["Sc", 0.9952, 0.5719, 0.5696], ["O", 0.0494, 0.5002, 0.5075], ["Sc", 0.5458, 0.7415, 0.6288], ["O", 0.8784, 0.293, 0.5862], ["Sc", 0.2007, 0.3961, 0.539], ["N", 0.1518, 0.5034, 0.5943], ["O", 0.1705, 0.5647, 0.6882], ["Sc", 0.1968, 0.507, 0.8994], ["Sc", 0.2016, 0.7483, 0.8155], ["O", 0.629, 0.4334, 0.6601], ["O", 0.0137, 0.433, 0.885], ["N", 0.6884, 0.7019, 0.6686], ["O", 0.4248, 0.5501, 0.7355], ["O", 0.3261, 0.3191, 0.7609], ["Sc", 0.7443, 0.2205, 0.5523], ["O", 0.6402, 0.2292, 0.497], ["Sc", 0.4904, 0.1098, 0.7744], ["Sc", 0.424, 0.725, 0.7534], ["Sc", 0.7626, 0.9973, 0.6195], ["O", 0.6856, 0.2058, 0.7875], ["Sc", 0.2678, 0.6048, 0.6335], ["O", 0.6027, 0.7148, 0.7715], ["O", 0.5805, 0.6816, 0.5643], ["N", 0.7571, 0.5727, 0.9503], ["Sc", 0.0049, 0.2365, 0.7806], ["O", 0.0858, 0.2382, 0.6347], ["Sc", 0.457, 0.2983, 0.5209], ["Sc", 0.6455, 0.8394, 0.5438], ["Sc", 0.4019, 0.7717, 0.9064], ["O", 0.3718, 0.1193, 0.5512], ["Sc", 0.5947, 0.566, 0.6992], ["Sc", 0.7608, 0.3328, 0.7461], ["Sc", 0.2663, 0.2276, 0.6081], ["O", 0.4777, 0.2286, 0.6416], ["O", 0.8508, 0.0615, 0.5561], ["N", 0.9322, 0.1026, 0.7401], ["Sc", 0.7625, 0.0378, 0.777], ["O", 0.8798, 0.3708, 0.7932], ["O", 0.6576, 0.476, 0.7547], ["Sc", 0.2134, 0.0495, 0.5256], ["O", 0.5138, 0.4684, 0.8283], ["Sc", 0.8436, 0.4416, 0.9146], ["Sc", 0.6518, 0.853, 0.7189], ["Sc", 0.8159, 0.0155, 0.8816], ["Sc", 0.067, 0.7888, 0.9049], ["Sc", 0.4891, 0.4048, 0.6179], ["O", 0.6425, 0.6204, 0.4695], ["N", 0.9191, 0.1397, 0.8404], ["O", 0.3016, 0.3228, 0.4855], ["O", 0.6144, 0.1361, 0.9791], ["Sc", 0.6825, 0.5728, 0.8191], ["O", 0.2798, 0.348, 0.6635], ["O", 0.4902, 0.9188, 0.881], ["N", 0.3305, 0.9127, 0.4782], ["O", 0.4729, 0.315, 0.9485], ["O", 0.7879, 0.8391, 0.5912], ["N", 0.3007, 0.3658, 0.8784], ["Sc", 0.8987, 0.8112, 0.8122], ["O", 0.24, 0.7838, 0.6404], ["O", 0.6325, 0.3844, 0.5729], ["Sc", 0.6657, 0.5417, 0.5378], ["O", 0.5323, 0.2457, 0.7262], ["O", 0.5112, 0.4634, 0.4981], ["Sc", 0.3231, 0.9155, 0.6813], ["O", 0.1246, 0.6346, 0.9793], ["O", 0.1224, 0.6077, 0.7726], ["O", 0.8425, 0.2626, 0.9096], ["N", 0.3607, 0.3616, 0.5713], ["O", 0.1245, 0.9456, 0.6909], ["O", 0.0339, 0.9558, 0.4956], ["O", 0.0604, 0.3354, 0.7177], ["O", 0.2313, 0.8559, 0.8815], ["O", 0.8234, 0.8657, 0.7521], ["Sc", 0.9191, 0.8825, 0.5408], ["O", 0.7509, 0.9214, 0.8317], ["Sc", 0.0016, 0.5145, 0.8203], ["Sc", 0.6472, 0.1893, 0.6732], ["O", 0.8982, 0.3924, 0.983], ["O", 0.6605, 0.1299, 0.8761], ["Sc", 0.5761, 0.844, 0.823], ["O", 0.0768, 0.2387, 0.9577], ["N", 0.8409, 0.3821, 0.4849], ["O", 0.6568, 0.14, 0.603], ["O", 0.9404, 0.034, 0.6402], ["O", 0.6442, 0.7034, 0.8656], ["O", 0.8083, 0.5656, 0.5771], ["Sc", 0.0145, 0.2444, 0.8929], ["Sc", 0.7621, 0.2631, 0.8468], ["O", 0.4473, 0.5846, 0.6388], ["O", 0.717, 0.9502, 0.9403], ["O", 0.3949, 0.127, 0.8295], ["Sc", 0.112, 0.7207, 0.7167], ["O", 0.4747, 0.813, 0.6921], ["O", 0.1072, 0.6463, 0.8624], ["Sc", 0.4584, 0.4483, 0.8898], ["Sc", 0.9601, 0.1976, 0.6836], ["Sc", 0.9994, 0.1482, 0.5853], ["O", 0.329, 0.0615, 0.6406], ["O", 0.5496, 0.7218, 0.9527], ["O", 0.2368, 0.4312, 0.9582]]}, "structure_after_r2scan": {"lattice_angstrom": [[11.106, 0.0, 0.0], [0.0, 11.106, 0.0], [0.0, 0.0, 30.716]], "sites_fractional": [["Si", 0.0308, 0.0236, 0.45], ["Ge", 0.2373, 0.24, 0.4396], ["Si", 0.9597, 0.4574, 0.4645], ["Ge", 0.2645, 0.7991, 0.4439], ["Si", 0.4735, 0.9537, 0.4653], ["Ge", 0.7389, 0.2829, 0.4543], ["Si", 0.5302, 0.5219, 0.4507], ["Ge", 0.7417, 0.7407, 0.4515], ["Si", 0.0974, 0.3739, 0.4081], ["Ge", 0.3972, 0.1173, 0.4108], ["Si", 0.1118, 0.8837, 0.4006], ["Ge", 0.3761, 0.6296, 0.4108], ["Si", 0.6179, 0.3833, 0.402], ["Ge", 0.8669, 0.1299, 0.4143], ["Si", 0.6064, 0.8674, 0.4099], ["Ge", 0.8888, 0.6192, 0.4127], ["Si", 0.9921, 0.2429, 0.362], ["Ge", 0.2574, 0.0045, 0.3617], ["Si", 0.9981, 0.7442, 0.3613], ["Ge", 0.2398, 0.4996, 0.3653], ["Si", 0.5025, 0.2487, 0.3608], ["Ge", 0.7415, 0.9984, 0.3659], ["Si", 0.4995, 0.7464, 0.361], ["Ge", 0.7548, 0.5061, 0.3618], ["Si", 0.1223, 0.125, 0.3164], ["Ge", 0.3778, 0.375, 0.3164], ["Si", 0.1223, 0.625, 0.3164], ["Ge", 0.3778, 0.875, 0.3164], ["Si", 0.6223, 0.125, 0.3164], ["Ge", 0.8778, 0.375, 0.3164], ["Si", 0.6223, 0.625, 0.3164], ["Ge", 0.8778, 0.875, 0.3164], ["Si", 0.0027, 0.0, 0.2712], ["Ge", 0.2472, 0.25, 0.2712], ["Si", 0.0027, 0.5, 0.2712], ["Ge", 0.2472, 0.75, 0.2712], ["Si", 0.5027, 0.0, 0.2712], ["Ge", 0.7472, 0.25, 0.2712], ["Si", 0.5027, 0.5, 0.2712], ["Ge", 0.7472, 0.75, 0.2712], ["Si", 0.1223, 0.375, 0.226], ["Ge", 0.3778, 0.125, 0.226], ["Si", 0.1223, 0.875, 0.226], ["Ge", 0.3778, 0.625, 0.226], ["Si", 0.6223, 0.375, 0.226], ["Ge", 0.8778, 0.125, 0.226], ["Si", 0.6223, 0.875, 0.226], ["Ge", 0.8778, 0.625, 0.226], ["Si", 0.0027, 0.25, 0.1808], ["Ge", 0.2472, 0.0, 0.1808], ["Si", 0.0027, 0.75, 0.1808], ["Ge", 0.2472, 0.5, 0.1808], ["Si", 0.5027, 0.25, 0.1808], ["Ge", 0.7472, 0.0, 0.1808], ["Si", 0.5027, 0.75, 0.1808], ["Ge", 0.7472, 0.5, 0.1808], ["Si", 0.1223, 0.125, 0.1356], ["Ge", 0.3778, 0.375, 0.1356], ["Si", 0.1223, 0.625, 0.1356], ["Ge", 0.3778, 0.875, 0.1356], ["Si", 0.6223, 0.125, 0.1356], ["Ge", 0.8778, 0.375, 0.1356], ["Si", 0.6223, 0.625, 0.1356], ["Ge", 0.8778, 0.875, 0.1356], ["Si", 0.0055, 0.999, 0.0865], ["Ge", 0.2495, 0.2466, 0.0899], ["Si", 0.9992, 0.5033, 0.0946], ["Ge", 0.2487, 0.7532, 0.0878], ["Si", 0.5013, 0.0049, 0.0902], ["Ge", 0.7489, 0.2464, 0.0878], ["Si", 0.5052, 0.4971, 0.089], ["Ge", 0.7448, 0.7533, 0.0899], ["Si", 0.1129, 0.3758, 0.0518], ["Ge", 0.3886, 0.1346, 0.0417], ["Si", 0.1356, 0.8867, 0.0383], ["Ge", 0.3824, 0.622, 0.0434], ["Si", 0.6302, 0.3786, 0.0419], ["Ge", 0.8829, 0.1267, 0.0384], ["Si", 0.6113, 0.8734, 0.0441], ["Ge", 0.8902, 0.635, 0.0494], ["Si", 0.9909, 0.2833, 0.9994], ["Ge", 0.3071, 0.9872, 0.9886], ["Si", 0.0281, 0.7332, 0.0019], ["Ge", 0.2188, 0.5131, 0.0066], ["Si", 0.5247, 0.2488, 0.9934], ["Ge", 0.7218, 0.01, 0.9968], ["Si", 0.4769, 0.7648, 0.997], ["Ge", 0.7786, 0.503, 0.0033], ["O", 0.7235, 0.4265, 0.8634], ["O", 0.137, 0.2044, 0.5524], ["Sc", 0.5536, 0.0468, 0.9185], ["N", 0.7867, 0.787, 0.5046], ["O", 0.5529, 0.8928, 0.6033], ["O", 0.5568, 0.9543, 0.5079], ["Sc", 0.4661, 0.0507, 0.6034], ["Sc", 0.4804, 0.3838, 0.7693], ["Sc", 0.3506, 0.1965, 0.6968], ["O", 0.1177, 0.3592, 0.8042], ["N", 0.7988, 0.2643, 0.6827], ["O", 0.1409, 0.1198, 0.4643], ["O", 0.9989, 0.7304, 0.5809], ["Sc", 0.9031, 0.9194, 0.7009], ["Sc", 0.3116, 0.0115, 0.8793], ["O", 0.9573, 0.7802, 0.9595], ["O", 0.3806, 0.7528, 0.8172], ["Sc", 0.2655, 0.2437, 0.9339], ["O", 0.3561, 0.5859, 0.9008], ["Sc", 0.2509, 0.24, 0.8276], ["N", 0.9455, 0.8768, 0.8744], ["N", 0.0675, 0.856, 0.7936], ["Sc", 0.0611, 0.005, 0.844], ["O", 0.1437, 0.1118, 0.7953], ["N", 0.3659, 0.8411, 0.9716], ["Sc", 0.0809, 0.8484, 0.6254], ["N", 0.7141, 0.9908, 0.688], ["O", 0.9586, 0.7528, 0.6718], ["Sc", 0.0742, 0.4006, 0.6535], ["O", 0.1027, 0.9711, 0.5759], ["Sc", 0.7809, 0.3887, 0.6256], ["O", 0.92, 0.4982, 0.6424], ["O", 0.8554, 0.6183, 0.8162], ["O", 0.2532, 0.7708, 0.74], ["Sc", 0.1316, 0.9829, 0.7508], ["O", 0.3169, 0.0328, 0.7319], ["Sc", 0.7049, 0.7231, 0.9248], ["N", 0.168, 0.1332, 0.8816], ["Sc", 0.1837, 0.4199, 0.7443], ["N", 0.3598, 0.0783, 0.9402], ["Sc", 0.8306, 0.6739, 0.6321], ["N", 0.5726, 0.9465, 0.7703], ["Sc", 0.9854, 0.553, 0.569], ["O", 0.0459, 0.4913, 0.5069], ["Sc", 0.531, 0.723, 0.6294], ["O", 0.8654, 0.272, 0.5849], ["Sc", 0.19, 0.3798, 0.539], ["N", 0.1381, 0.4804, 0.5952], ["O", 0.1591, 0.5438, 0.6882], ["Sc", 0.1938, 0.4967, 0.8997], ["Sc", 0.1945, 0.7334, 0.8131], ["O", 0.6209, 0.4021, 0.662], ["O", 0.0085, 0.4216, 0.8859], ["N", 0.6746, 0.6804, 0.6684], ["O", 0.4171, 0.526, 0.7365], ["O", 0.3173, 0.2978, 0.7617], ["Sc", 0.7305, 0.1944, 0.5537], ["O", 0.6392, 0.2223, 0.4965], ["Sc", 0.4574, 0.0797, 0.7728], ["Sc", 0.4169, 0.7007, 0.7549], ["Sc", 0.7506, 0.979, 0.6212], ["O", 0.7052, 0.1976, 0.7827], ["Sc", 0.2599, 0.5775, 0.634], ["O", 0.5955, 0.6984, 0.7731], ["O", 0.575, 0.6641, 0.565], ["N", 0.7566, 0.5675, 0.9502], ["Sc", 0.9997, 0.2172, 0.7827], ["O", 0.0755, 0.2184, 0.635], ["Sc", 0.4533, 0.2922, 0.5221], ["Sc", 0.6388, 0.8233, 0.5453], ["Sc", 0.3937, 0.7604, 0.9067], ["O", 0.3605, 0.1046, 0.5548], ["Sc", 0.5802, 0.5419, 0.6977], ["Sc", 0.7718, 0.3322, 0.7454], ["Sc", 0.2573, 0.2136, 0.6087], ["O", 0.4621, 0.212, 0.642], ["O", 0.8375, 0.0411, 0.5576], ["N", 0.9532, 0.0696, 0.7394], ["Sc", 0.7475, 0.0204, 0.7732], ["O", 0.8812, 0.3609, 0.7961], ["O", 0.6505, 0.4587, 0.7542], ["Sc", 0.204, 0.0392, 0.5264], ["O", 0.5068, 0.4491, 0.8277], ["Sc", 0.8362, 0.4317, 0.9138], ["Sc", 0.6416, 0.8305, 0.7192], ["Sc", 0.8088, 0.0021, 0.8803], ["Sc", 0.0603, 0.7735, 0.9046], ["Sc", 0.4832, 0.3857, 0.6178], ["O", 0.635, 0.6152, 0.4691], ["N", 0.9171, 0.1266, 0.8422], ["O", 0.2958, 0.3103, 0.4874], ["O", 0.6123, 0.1311, 0.9788], ["Sc", 0.6743, 0.5595, 0.8189], ["O", 0.2642, 0.329, 0.6658], ["O", 0.4842, 0.9069, 0.8822], ["N", 0.3265, 0.915, 0.4779], ["O", 0.4728, 0.3106, 0.949], ["O", 0.7822, 0.8216, 0.592], ["N", 0.2959, 0.3543, 0.8798], ["Sc", 0.889, 0.7968, 0.8119], ["O", 0.2387, 0.7582, 0.6381], ["O", 0.6185, 0.3665, 0.5715], ["Sc", 0.6612, 0.5253, 0.5364], ["O", 0.5151, 0.2122, 0.7279], ["O", 0.5047, 0.4545, 0.4966], ["Sc", 0.3074, 0.8905, 0.6848], ["O", 0.1239, 0.6313, 0.9812], ["O", 0.11, 0.5877, 0.7727], ["O", 0.8369, 0.2537, 0.9101], ["N", 0.3503, 0.3501, 0.5723], ["O", 0.1149, 0.904, 0.6909], ["O", 0.0237, 0.9518, 0.4956], ["O", 0.0469, 0.3168, 0.7194], ["O", 0.2214, 0.8479, 0.8826], ["O", 0.8136, 0.8444, 0.7513], ["Sc", 0.9132, 0.8669, 0.5416], ["O", 0.7429, 0.9106, 0.8298], ["Sc", 0.9972, 0.5002, 0.8207], ["Sc", 0.6373, 0.1745, 0.6762], ["O", 0.8946, 0.3871, 0.9831], ["O", 0.6551, 0.1191, 0.875], ["Sc", 0.5671, 0.8298, 0.8237], ["O", 0.0725, 0.233, 0.9592], ["N", 0.8313, 0.3937, 0.4828], ["O", 0.6454, 0.1238, 0.6064], ["O", 0.9314, 0.0148, 0.6407], ["O", 0.6373, 0.6904, 0.8658], ["O", 0.799, 0.5457, 0.5775], ["Sc", 0.0087, 0.2348, 0.8944], ["Sc", 0.7583, 0.2509, 0.846], ["O", 0.4418, 0.5607, 0.641], ["O", 0.7119, 0.9435, 0.9409], ["O", 0.3878, 0.1129, 0.8314], ["Sc", 0.1008, 0.6992, 0.7168], ["O", 0.4637, 0.7912, 0.6939], ["O", 0.1042, 0.633, 0.8621], ["Sc", 0.455, 0.4354, 0.8901], ["Sc", 0.9561, 0.1733, 0.6841], ["Sc", 0.9893, 0.1278, 0.5861], ["O", 0.3176, 0.0416, 0.6442], ["O", 0.5437, 0.7129, 0.9531], ["O", 0.2331, 0.4246, 0.9592]]}, "definitions": "The barrier for holes is the channel's valence edge less the insulator's, and that for electrons is the insulator's conduction edge less the channel's. By our own rule, the glass's valence edge passes over one filled level for every 20 anions, which in oxides usually puts it 0.2 to 0.7 eV under the highest, and with nitrogen can put it further. Its conduction edge passes over up to as many empty levels that are spread over fewer than ten atoms.", "run_times": ["r²SCAN and HSE06 on the channel's crystal in our DFT code (8 atoms): 40 s on 16 vCPUs (AMD EPYC).", "melt, quench and vibrations of the glass with PET-MAD, 6 runs (111 atoms): 2,150 to 3,052 s each on 4 vCPUs (AMD EPYC).", "r²SCAN relaxation of the glass in our DFT code, 6 runs (111 atoms): 110 to 564 s each on 16 vCPUs (AMD EPYC).", "levels of the glass in our DFT code, once with HSE06 and twice with dielectric-dependent PBE0, 6 runs (111 atoms): 247 to 531 s each on 16 vCPUs (AMD EPYC).", "melt and quench of the insulator on the channel with PET-MAD, 10 runs (230 atoms): 503 to 1,784 s each on 16 vCPUs (AMD EPYC, Intel Xeon).", "r²SCAN relaxation of the stack in our DFT code, 10 runs (230 atoms): 162 to 500 s each on 16 vCPUs (AMD EPYC, Intel Xeon)."]}